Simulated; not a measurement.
{"formula": "Cu2CdGeTeSe3", "space_group": "Cm", "property": "infrared spectrum", "method": {"name": "r²SCAN+rVV10, from the harmonic vibrations at Γ and the Born charges, with the response to a field in r²SCAN", "program": "dft", "known_error": "In our tests of r²SCAN on 200 measured infrared and Raman lines of 41 crystals, half of the frequencies were within 1.6% and nine in ten within 7%, soft ones worst, but no intensity was compared with a measurement."}, "notes": ["By symmetry, the optical modes are 12A′ + 9A″, seen in both Raman and infrared spectra.", "Only a few kinds of bond are examined in naming a mode's motion, so it may also stretch others.", "The lines are at their harmonic, transverse frequencies. Stability away from Γ wasn't calculated. Intensities are areas, averaged over directions and for a mole of the formula as it's written. A relative one has the largest as 100. Brackets give the direction of the field that is absorbed. Only the main shares of the kinetic energy are given.", "The remaining notes are on the crystal's structure and ground state.", "The ground state's two gaps alone don't show whether spin–orbit coupling has inverted the bands.", "r²SCAN+rVV10 puts Cu's and Ag's filled d levels too high, so such a compound's gap is typically 0.6 to 1.1 eV too narrow, and can close."], "caution": "Some of these results are doubtful; see the notes after them.", "structure": {"cell": {"a": 8.29, "b": 8.259, "c": 6.937, "beta": 125.91}, "sites": [["Cu", "4b", 0, 0.2365, 0], ["Cd", "2a", 0.4921, 0, 0.4749], ["Ge", "2a", 0.978, 0, 0.4824], ["Te", "2a", 0.3632, 0, 0.7678], ["Se", "2a", 0.8868, 0, 0.7536], ["Se", "4b", 0.3545, 0.2704, 0.2157]], "relaxed_in": "r²SCAN+rVV10", "starting_structure": "a calculated one from the Open Quantum Materials Database"}, "values": {"infrared_active_lines": 21, "strongest_line_cm-1": null}, "ground_state": {"method": "r²SCAN+rVV10", "program": "dft", "energy_above_hull_meV_per_atom": 17, "magnetic_order": "none"}, "notes_on_the_results": {"notes": ["In r²SCAN+rVV10 the least direct gap is only 0.14 eV, under our limit of 0.3 eV, below which the response to a field may not be converged. So the spectrum's numbers are only as calculated, and none but the number of lines counts as a value.", "The second strongest line, at 240 cm⁻¹, is 95% as strong as the strongest, so a small error could make them change places.", "The Born charges, as means over directions and each element's atoms, are 0.96 for Cu, 2.45 for Cd, 2.55 for Ge, −1.29 for Te and −1.88 for Se. A line's dipole needn't follow from the mean Born charges, since their principal values run from −2.02 to −0.66 for Te and from −2.71 to −1.15 for Se.", "The highest longitudinal wave lies at 266 cm⁻¹.", "Spin–orbit coupling may invert the bands, and these values, which leave it out, could then be far off."]}, "run_times": {"this_property": ["r²SCAN+rVV10 finite-difference Γ-point phonons with their ground state (8 atoms, 200 k-points): 2.5 min on 16 vCPUs (AMD EPYC).", "r²SCAN DFPT permittivity and Born charges with their ground state (8 atoms, 200 k-points, 847-point k-mesh for the density and further k-points of its own for the field's response): 3.9 min on 16 vCPUs (AMD EPYC).", "Together these used 1.7 vCPU-hours."]}}